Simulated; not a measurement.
{"formula": "Ho3CrB7", "space_group": "Cmcm", "property": "electric field gradients and quadrupole couplings", "method": {"name": "r²SCAN", "program": "our DFT code", "known_error": "In our tests on 74 crystals, none a known magnet or with a U, 83 quadrupole couplings lay typically 10% from the measured ones, but small ones can be far off, and in four salts with nearly degenerate d orbitals Fe's Mössbauer splittings were mostly 1.6 to 3 times too large."}, "notes": ["The gradients are for atoms at rest. Vzz is the tensor's principal value of largest size. A coupling is the size of eQVzz/h, for the isotope's tabulated quadrupole moment Q (Stone, IAEA, INDC(NDS)-0833, 2021). A site's number counts its element's sites in the structure's order.", "The gradients are those of the magnetic state, whose order, uneven filling of the orbitals or slight distortion can give a site a gradient or an asymmetry that the structure's symmetry forbids. Where it makes a site's atoms differ, the largest is given. An NQR line leaves out the hyperfine field of that order, which would split it.", "In our tests on five metals of lanthanides with 4f in the core, each relaxed in both codes, our DFT code's and VASP's gradients at atoms other than the lanthanide and Pt differed by up to a quarter, and small ones and their asymmetries by more.", "Any hyperfine field from the 4f moments of Ho is left out.", "The remaining notes are on the crystal's structure and ground state.", "Ho is calculated as trivalent, with its 4f electrons held in the core, so their moment and levels are left out. Its PAW file is pslibrary's, regenerated with an added f projector that was set by agreement with VASP.", "r²SCAN can give a metal moments that are too large, or that the real one lacks, and can choose the wrong order."], "caution": "Some of these results are doubtful; see the notes after them.", "structure": {"cell": {"a": 3.434, "b": 15.709, "c": 9.306}, "sites": [["Ho", "4c", 0, 0.2425, 0.25], ["Ho", "8f", 0, 0.1056, 0.5599], ["Cr", "4c", 0, 0.0532, 0.25], ["B", "4c", 0, 0.4581, 0.25], ["B", "8f", 0, 0.2731, 0.5329], ["B", "8f", 0, 0.3691, 0.651], ["B", "8f", 0, 0.4792, 0.5961]], "relaxed_in": "r²SCAN", "starting_structure": "a measured one from the Crystallography Open Database"}, "values": {"sites": {"Ho1": {"Vzz_1e21_V_per_m2": null}, "Ho2": {"Vzz_1e21_V_per_m2": null}, "Cr": {"Vzz_1e21_V_per_m2": 1.6, "asymmetry": 0.2, "isotope": "53Cr", "quadrupole_coupling_size_MHz": 5.82, "highest_NQR_line_MHz": 2.93}, "B1": {"Vzz_1e21_V_per_m2": -0.44, "asymmetry": 0.95, "Vzz_axis": "along c", "isotope": "11B", "quadrupole_coupling_size_MHz": 0.428, "highest_NQR_line_MHz": 0.244}, "B2": {"Vzz_1e21_V_per_m2": 0.36, "asymmetry": 0.24, "Vzz_axis": "along a", "isotope": "11B", "quadrupole_coupling_size_MHz": 0.351, "highest_NQR_line_MHz": 0.177}, "B3": {"Vzz_1e21_V_per_m2": -0.23, "asymmetry": 0.28, "Vzz_axis": "at 39° to its shortest bond (to B)", "isotope": "11B", "quadrupole_coupling_size_MHz": 0.227, "highest_NQR_line_MHz": 0.115}, "B4": {"Vzz_1e21_V_per_m2": -0.33, "asymmetry": 0.52, "Vzz_axis": "towards a neighbouring B", "isotope": "11B", "quadrupole_coupling_size_MHz": 0.325, "highest_NQR_line_MHz": 0.17}}}, "ground_state": {"method": "r²SCAN", "program": "our DFT code", "energy_above_hull_meV_per_atom": 0, "magnetic_order_without_4f_moments": "antiferromagnetic"}, "notes_on_the_results": {"notes": ["In 10²¹ V/m², Vzz comes out as +12.0 (asymmetry 0.68) at Ho1 and +7.82 (asymmetry 0.86) at Ho2. That isn't given as a value, since the 4f electrons are frozen as a round shell, which leaves out their own gradient.", "By Löwdin's projections, B1's p orbital along the axis of Vzz holds 0.85 electrons, and the two across it 0.89 each on average; B2's p orbital along the axis of Vzz holds 0.80 electrons, and the two across it 0.88 each on average; B4's p orbital along the axis of Vzz holds 0.85 electrons, and the two across it 0.86 each on average. These counts move charge from anions to cations, so they compare only between sites with like neighbours, and to about 0.03 electron. In our tests an imbalance of under 0.2 electron followed the gradient poorly.", "At Cr, a coarser mesh of k-points may change the gradient by up to a quarter, or by 0.04 × 10²¹ V/m² where it is small.", "Where the asymmetry is near 1, Vzz's sign and axis say little."]}, "run_times": {"this_property": ["Our DFT code, r²SCAN single point with electric field gradients, 2 runs (44 atoms, spin-polarised): 72 s (108 k-points) and 2.3 min (192 k-points) on 16 vCPUs (AMD EPYC).", "Our DFT code, r²SCAN single point (44 atoms, 216 k-points, spin-polarised): 2.8 min on 16 vCPUs (AMD EPYC).", "Together these used 1.7 vCPU-hours."]}}